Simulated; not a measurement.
{"formula": "Ba2MgAsP", "space_group": "Cmc2_1", "property": "electronic permittivity and Born charges", "method": {"name": "HSE06 perturbation theory, with the ions held, on the structure from r²SCAN+rVV10", "program": "dft", "known_error": "In our tests of HSE06 on 19 crystals without moments, the electronic permittivity was typically 2% from the measured one, and at worst 35% too low."}, "notes": ["The indices and the reflectance, at normal incidence, hold well below the gap and above the vibrations, and the polarisability is by Clausius and Mossotti's relation. A single permittivity is a mean over directions, and the single index and the reflectance follow from the mean electronic permittivity. The principal indices are listed lowest first, and the birefringence is their spread.", "Tensors have x along a and y in the plane of a and b, and a Born tensor is that of the atom at its site's listed position, with a row for each direction of the field. An element's sites are numbered in the structure's order.", "The structure's stability wasn't tested in HSE06."], "caution": "Some of these results are doubtful; see the notes after them.", "values": {"electronic_permittivity": 7.57, "refractive_index": 2.75, "principal_refractive_indices": [2.696, 2.766, 2.793], "birefringence": 0.097, "reflectance_below_the_gap": 0.218, "electronic_polarisability_Å3_per_formula_unit": 25.6, "electronic_permittivity_tensor": [[7.65, 0, 0], [0, 7.27, 0], [0, 0, 7.8]], "born_charges_e": [{"site": "Ba1", "mean": 2.23, "tensor": [[2.35, 0, 0], [0, 1.57, -0.07], [0, -0.09, 2.78]]}, {"site": "Ba2", "mean": 2.45, "tensor": [[2.33, 0, 0], [0, 3.04, -0.62], [0, -0.6, 1.99]]}, {"site": "Mg", "mean": 1.79, "tensor": [[2.04, 0, 0], [0, 1.55, -0.06], [0, 0.15, 1.77]]}, {"site": "As", "mean": -3.2, "tensor": [[-3.27, 0, 0], [0, -2.89, 0.43], [0, 0.02, -3.43]]}, {"site": "P", "mean": -3.28, "tensor": [[-3.44, 0, 0], [0, -3.27, -0.12], [0, -0.07, -3.12]]}]}, "structure": {"cell": {"a": 4.509, "b": 17.039, "c": 8.137}, "sites": [["Ba", "4a", 0, 0.0446, 0], ["Ba", "4a", 0, 0.2064, 0.3359], ["Mg", "4a", 0, 0.4058, 0.1432], ["As", "4a", 0, 0.4427, 0.8047], ["P", "4a", 0, 0.1666, 0.7128]], "relaxed_in": "r²SCAN+rVV10", "starting_structure": "a calculated one from the Open Quantum Materials Database"}, "ground_state": {"method": "r²SCAN+rVV10", "program": "dft", "energy_above_hull_meV_per_atom": 1, "magnetic_order": "none"}, "notes_on_the_results": {"notes": ["Those differ slightly, which adds to the error of any difference between the runs, and can by itself fail a check.", "The field's first k-mesh was too coarse, so HSE06's response is from a finer one.", "Where the gap without exact exchange is narrow or closed, as it is here, HSE06's electronic permittivity can be far off.", "The remaining notes are on the crystal's structure and ground state.", "At its size, the gap in r²SCAN+rVV10 is typically 20 to 40% too narrow, by our tests, and can be under half the real one."]}, "run_times": {"this_property": ["HSE06 single point (10 atoms, 24 k-points): 26 s on 16 vCPUs (AMD EPYC).", "HSE06 DFPT permittivity and Born charges with their ground state (10 atoms, 24 k-points): 17 min on 32 vCPUs (AMD EPYC).", "r²SCAN DFPT permittivity and Born charges with their ground state (10 atoms, 24 k-points): 2.5 min on 4 vCPUs (AMD EPYC).", "r²SCAN DFPT permittivity and Born charges with their ground state (10 atoms, 80 k-points, further k-points of its own for the field's response): 49 s on 16 vCPUs (AMD EPYC).", "HSE06 DFPT permittivity and Born charges with their ground state (10 atoms, 144 k-points, further k-points of its own for the field's response): 4.0 min on 32 vCPUs (AMD EPYC).", "Together these used 12 vCPU-hours."]}}